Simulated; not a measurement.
{"formula": "ScTi", "space_group": "Pbcm", "property": "magnetic ordering temperature, exchange couplings and magnons", "method": {"name": "r²SCAN linear response, with a classical Monte Carlo", "program": "The DFT code and UppASD 6.0.2"}, "notes": ["The spins are turned slightly, with all the electrons free to relax, and the energy is mapped on E = −Σ J e·e over pairs of unit vectors, so a positive J favours parallel spins.", "The Curie–Weiss temperature is much rougher than an ordering temperature, and can have the wrong sign where couplings compete.", "A coupling's neighbours are the number of such pairs that an atom of its first site has, on average.", "The remaining notes are on the crystal's structure and ground state.", "r²SCAN can give a metal moments that are too large, or that the real one lacks, and can choose the wrong order."], "caution": "Some of these results are doubtful; see the notes after them.", "structure": {"cell": {"a": 7.242, "b": 4.931, "c": 4.812}, "sites": [["Sc", "4d", 0.1646, 0.0177, 0.25], ["Ti", "4d", 0.4129, 0.5616, 0.25]], "relaxed_in": "r²SCAN", "starting_structure": "a calculated one from the Open Quantum Materials Database"}, "values": {"neel_temperature_K": 220, "mean_field_temperature_K": 342, "curie_weiss_temperature_K": -188, "model_keeps_the_order": true, "magnon_bandwidth_meV": 452, "mean_spins_with_what_they_induce_μB": {"Ti": 0.47}, "chief_couplings": [{"pair": "Ti–Ti", "distance_Å": 2.78, "neighbours": 2, "spins": "opposed", "J_meV": -10.4}, {"pair": "Ti–Ti", "distance_Å": 2.78, "neighbours": 2, "spins": "parallel", "J_meV": 1.4}, {"pair": "Ti–Ti", "distance_Å": 3.04, "neighbours": 2, "spins": "opposed", "J_meV": -20.7}, {"pair": "Ti–Ti", "distance_Å": 3.9, "neighbours": 2, "spins": "opposed", "J_meV": -1.4}, {"pair": "Ti–Ti", "distance_Å": 4.81, "neighbours": 2, "spins": "parallel", "J_meV": 7.0}, {"pair": "Ti–Ti", "distance_Å": 5.11, "neighbours": 2, "spins": "opposed", "J_meV": 1.4}, {"pair": "Ti–Ti", "distance_Å": 5.55, "neighbours": 4, "spins": "parallel", "J_meV": 1.0}, {"pair": "Ti–Ti", "distance_Å": 6.47, "neighbours": 2, "spins": "parallel", "J_meV": 1.1}, {"pair": "Ti–Ti", "distance_Å": 6.47, "neighbours": 2, "spins": "opposed", "J_meV": 0.3}, {"pair": "Ti–Ti", "distance_Å": 7.45, "neighbours": 2, "spins": "opposed", "J_meV": -1.3}]}, "ground_state": {"method": "r²SCAN", "program": "dft", "energy_above_hull_meV_per_atom": 46, "magnetic_order": "antiferromagnetic"}, "notes_on_the_results": {"notes": ["The state that began with all its spins parallel has lost its moments, and lies 20 meV per spin above this order in r²SCAN, which is far less than parallel spins do in the model. So its spins don't follow the model, and none of these values can be relied on.", "In this calculation it is a metal.", "All of one atom's couplings add up to: Ti +88.4 meV. In such a sum each counts as positive where it favours this order. The model fades them out between 7 and 14 Å, and each sum is of the faded ones, though the chief couplings are given whole. In the model, parallel spins lie 69 meV per spin above this order, with the structure held.", "In the model this order is stable against every small turn, so no spiral, canting or other order lies lower.", "In one direction its order has next to no stiffness, since its layers or chains are hardly coupled or since couplings cancel, and a lone layer or chain of such spins never quite orders. So the Monte Carlo's figure is only an estimate: the temperature at which the order spreads across the finite sample that was simulated, or across one of its layers. Whether and where the real crystal orders would depend on its anisotropy and on quantum fluctuations, which are left out.", "The magnons are from linear spin-wave theory without anisotropy, and long waves travel at 170 km/s in the fastest direction and 47 in the slowest. But that isn't given as a value, since its k-mesh doesn't give the distant couplings on which a metal's long waves depend. The higher magnons would be broadened by the electrons' spin flips. The model holds these small moments at a fixed size, so its magnons may be far off.", "The response is on a k-mesh of 245 points, with a smearing of 0.05 eV. The DFT code warned that this smearing is too wide for a gap on that mesh, so the couplings may be far from those at 0 K.", "Moments this small change their size as they turn, which the model leaves out, so the temperatures may be wrong by a factor of two or more."]}, "run_times": {"this_property": ["r²SCAN single point (8 atoms, 90 k-points, spin-polarised, light settings): 17 s on 4 vCPUs (AMD EPYC).", "r²SCAN single point with exchange couplings (8 atoms, 245 k-points, spin-polarised): 8.5 min on 16 vCPUs (Intel Xeon).", "UppASD, classical Heisenberg Monte Carlo temperature scan with the model's ground state and spin waves (4 spins and 520 couplings per cell, supercells of some thousands of spins): 4.2 min on 2 vCPUs (AMD EPYC).", "Together these used 2.4 vCPU-hours."]}}